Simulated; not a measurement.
{"series": "exchange with a surface group, as the site's atoms change (reaction: PH₃(g) + H* → PH₂* + H₂(g); crystal: Si; face: (001)-2×1; cover of the other sites: H)", "what_changes": "the site's atoms", "about": "These values are gathered from the members' own records, and the series may have further members that aren't given here. A pair of members is compared in the methods that have both. The methods disagree on it if two put it in opposite orders, each by more than any stated margin, and it's otherwise too close to tell if one is within that margin. Signs are counted likewise. A percentage is null where the mean size is within the margin. Agreement between methods doesn't show that they're right.", "quantities": [{"quantity": "the barrier from the lowest earlier minimum on the surface to the saddle, in eV", "methods_and_checks": ["Plane-wave PAW DFT on slabs in the DFT code, with no zero-point terms. A learned potential proposed the structures, r²SCAN+rVV10 converged them, and any other method is a single point on those. This sort of step hasn't been checked against measurements. Where 17 of our saddles' energies from the gas were set against experiments, mostly for small molecules on silicon and metals, r²SCAN+rVV10 was off by 0.38 eV on average (70% of their mean size), and too low in 16. On the same structures the error was 0.30 eV (55%) in rev-vdW-DF2, 0.28 eV (51%) in RPBE. RPBE has no dispersion term, so can put a state that dispersion binds, as it does a large adsorbed molecule, far too high. The methods' agreement is therefore also counted without it. A value “on a cluster” is a hybrid's on the slab, corrected to the named method on a cluster that is cut from it, and so isn't independent of that hybrid's."], "members": [{"member": "at a surface Ge atom next to Ge", "r²SCAN+rVV10": 2.11, "CCSD(T) on a cluster": 2.56, "HSE06-D3(BJ)": 2.19, "rev-vdW-DF2": 1.95, "RPBE": 2.0, "ωB97M-V": 2.6}, {"member": "at a surface Ge atom next to Si", "r²SCAN+rVV10": 2.13, "CCSD(T) on a cluster": 2.57, "HSE06-D3(BJ)": 2.21, "rev-vdW-DF2": 1.96, "RPBE": 2.0, "ωB97M-V": 2.61}, {"member": "at a surface Si atom", "r²SCAN+rVV10": 2.12, "CCSD(T) on a cluster": 2.57, "HSE06-D3(BJ)": 2.17, "rev-vdW-DF2": 2.04, "RPBE": 2.09, "ωB97M-V": 2.6}], "agreement": {"margin": 0.03, "all methods but CCSD(T) on a cluster and RPBE": {"on_each_member's_sign": {"agree": 3, "disagree": 0}, "on_each_pair's_order": {"agree": 0, "disagree": 1, "too_close_to_tell": 2}}, "all methods": {"on_each_member's_sign": {"agree": 3, "disagree": 0}, "on_each_pair's_order": {"agree": 0, "disagree": 1, "too_close_to_tell": 2}}, "HSE06-D3(BJ) against r²SCAN+rVV10": {"on_each_member's_sign": {"agree": 3, "disagree": 0}, "on_each_pair's_order": {"agree": 0, "disagree": 0, "too_close_to_tell": 3}, "mean_difference": 0.07, "mean_absolute_difference_as_percent_of_the_mean_size": 3.3, "mean_absolute_difference_in_changes_between_members_as_percent_of_their_mean_size": null}, "rev-vdW-DF2 against r²SCAN+rVV10": {"on_each_member's_sign": {"agree": 3, "disagree": 0}, "on_each_pair's_order": {"agree": 0, "disagree": 0, "too_close_to_tell": 3}, "mean_difference": -0.137, "mean_absolute_difference_as_percent_of_the_mean_size": 6.4, "mean_absolute_difference_in_changes_between_members_as_percent_of_their_mean_size": null}, "ωB97M-V against r²SCAN+rVV10": {"on_each_member's_sign": {"agree": 3, "disagree": 0}, "on_each_pair's_order": {"agree": 0, "disagree": 0, "too_close_to_tell": 3}, "mean_difference": 0.483, "mean_absolute_difference_as_percent_of_the_mean_size": 22.8, "mean_absolute_difference_in_changes_between_members_as_percent_of_their_mean_size": null}, "CCSD(T) on a cluster against r²SCAN+rVV10": {"on_each_member's_sign": {"agree": 3, "disagree": 0}, "on_each_pair's_order": {"agree": 0, "disagree": 0, "too_close_to_tell": 3}, "mean_difference": 0.447, "mean_absolute_difference_as_percent_of_the_mean_size": 21.1, "mean_absolute_difference_in_changes_between_members_as_percent_of_their_mean_size": null}, "RPBE against r²SCAN+rVV10": {"on_each_member's_sign": {"agree": 3, "disagree": 0}, "on_each_pair's_order": {"agree": 0, "disagree": 0, "too_close_to_tell": 3}, "mean_difference": -0.09, "mean_absolute_difference_as_percent_of_the_mean_size": 4.2, "mean_absolute_difference_in_changes_between_members_as_percent_of_their_mean_size": null}}}, {"quantity": "the largest rise on the whole way from the reactants to the products, any desorption included, in eV", "methods_and_checks": ["Plane-wave PAW DFT on slabs in the DFT code, with no zero-point terms. A learned potential proposed the structures, r²SCAN+rVV10 converged them, and any other method is a single point on those. This sort of step hasn't been checked against measurements. Where 17 of our saddles' energies from the gas were set against experiments, mostly for small molecules on silicon and metals, r²SCAN+rVV10 was off by 0.38 eV on average (70% of their mean size), and too low in 16. On the same structures the error was 0.30 eV (55%) in rev-vdW-DF2, 0.28 eV (51%) in RPBE. RPBE has no dispersion term, so can put a state that dispersion binds, as it does a large adsorbed molecule, far too high. The methods' agreement is therefore also counted without it. A value “on a cluster” is a hybrid's on the slab, corrected to the named method on a cluster that is cut from it, and so isn't independent of that hybrid's."], "members": [{"member": "at a surface Ge atom next to Ge", "r²SCAN+rVV10": 2.11, "CCSD(T) on a cluster": 2.56, "HSE06-D3(BJ)": 2.19, "rev-vdW-DF2": 1.95, "RPBE": 2.21, "ωB97M-V": 2.6}, {"member": "at a surface Ge atom next to Si", "r²SCAN+rVV10": 2.13, "CCSD(T) on a cluster": 2.57, "HSE06-D3(BJ)": 2.21, "rev-vdW-DF2": 1.96, "RPBE": 2.22, "ωB97M-V": 2.61}, {"member": "at a surface Si atom", "r²SCAN+rVV10": 2.12, "CCSD(T) on a cluster": 2.57, "HSE06-D3(BJ)": 2.17, "rev-vdW-DF2": 2.04, "RPBE": 2.3, "ωB97M-V": 2.6}], "agreement": {"margin": 0.03, "all methods but CCSD(T) on a cluster and RPBE": {"on_each_member's_sign": {"agree": 3, "disagree": 0}, "on_each_pair's_order": {"agree": 0, "disagree": 1, "too_close_to_tell": 2}}, "all methods": {"on_each_member's_sign": {"agree": 3, "disagree": 0}, "on_each_pair's_order": {"agree": 0, "disagree": 1, "too_close_to_tell": 2}}, "HSE06-D3(BJ) against r²SCAN+rVV10": {"on_each_member's_sign": {"agree": 3, "disagree": 0}, "on_each_pair's_order": {"agree": 0, "disagree": 0, "too_close_to_tell": 3}, "mean_difference": 0.07, "mean_absolute_difference_as_percent_of_the_mean_size": 3.3, "mean_absolute_difference_in_changes_between_members_as_percent_of_their_mean_size": null}, "rev-vdW-DF2 against r²SCAN+rVV10": {"on_each_member's_sign": {"agree": 3, "disagree": 0}, "on_each_pair's_order": {"agree": 0, "disagree": 0, "too_close_to_tell": 3}, "mean_difference": -0.137, "mean_absolute_difference_as_percent_of_the_mean_size": 6.4, "mean_absolute_difference_in_changes_between_members_as_percent_of_their_mean_size": null}, "ωB97M-V against r²SCAN+rVV10": {"on_each_member's_sign": {"agree": 3, "disagree": 0}, "on_each_pair's_order": {"agree": 0, "disagree": 0, "too_close_to_tell": 3}, "mean_difference": 0.483, "mean_absolute_difference_as_percent_of_the_mean_size": 22.8, "mean_absolute_difference_in_changes_between_members_as_percent_of_their_mean_size": null}, "CCSD(T) on a cluster against r²SCAN+rVV10": {"on_each_member's_sign": {"agree": 3, "disagree": 0}, "on_each_pair's_order": {"agree": 0, "disagree": 0, "too_close_to_tell": 3}, "mean_difference": 0.447, "mean_absolute_difference_as_percent_of_the_mean_size": 21.1, "mean_absolute_difference_in_changes_between_members_as_percent_of_their_mean_size": null}, "RPBE against r²SCAN+rVV10": {"on_each_member's_sign": {"agree": 3, "disagree": 0}, "on_each_pair's_order": {"agree": 0, "disagree": 0, "too_close_to_tell": 3}, "mean_difference": 0.123, "mean_absolute_difference_as_percent_of_the_mean_size": 5.8, "mean_absolute_difference_in_changes_between_members_as_percent_of_their_mean_size": null}}}, {"quantity": "the saddle's energy from the gas, in eV", "methods_and_checks": ["Plane-wave PAW DFT on slabs in the DFT code, with no zero-point terms. A learned potential proposed the structures, r²SCAN+rVV10 converged them, and any other method is a single point on those. This sort of step hasn't been checked against measurements. Where 17 of our saddles' energies from the gas were set against experiments, mostly for small molecules on silicon and metals, r²SCAN+rVV10 was off by 0.38 eV on average (70% of their mean size), and too low in 16. On the same structures the error was 0.30 eV (55%) in rev-vdW-DF2, 0.28 eV (51%) in RPBE. RPBE has no dispersion term, so can put a state that dispersion binds, as it does a large adsorbed molecule, far too high. The methods' agreement is therefore also counted without it. A value “on a cluster” is a hybrid's on the slab, corrected to the named method on a cluster that is cut from it, and so isn't independent of that hybrid's."], "members": [{"member": "at a surface Ge atom next to Ge", "r²SCAN+rVV10": 1.92, "CCSD(T) on a cluster": 2.28, "HSE06-D3(BJ)": 1.89, "rev-vdW-DF2": 1.75, "RPBE": 2.21, "ωB97M-V": 2.32}, {"member": "at a surface Ge atom next to Si", "r²SCAN+rVV10": 1.93, "CCSD(T) on a cluster": 2.29, "HSE06-D3(BJ)": 1.9, "rev-vdW-DF2": 1.76, "RPBE": 2.22, "ωB97M-V": 2.33}, {"member": "at a surface Si atom", "r²SCAN+rVV10": 1.92, "CCSD(T) on a cluster": 2.29, "HSE06-D3(BJ)": 1.86, "rev-vdW-DF2": 1.84, "RPBE": 2.3, "ωB97M-V": 2.31}], "agreement": {"margin": 0.03, "all methods but CCSD(T) on a cluster and RPBE": {"on_each_member's_sign": {"agree": 3, "disagree": 0}, "on_each_pair's_order": {"agree": 0, "disagree": 1, "too_close_to_tell": 2}}, "all methods": {"on_each_member's_sign": {"agree": 3, "disagree": 0}, "on_each_pair's_order": {"agree": 0, "disagree": 1, "too_close_to_tell": 2}}, "HSE06-D3(BJ) against r²SCAN+rVV10": {"on_each_member's_sign": {"agree": 3, "disagree": 0}, "on_each_pair's_order": {"agree": 0, "disagree": 0, "too_close_to_tell": 3}, "mean_difference": -0.04, "mean_absolute_difference_as_percent_of_the_mean_size": 2.1, "mean_absolute_difference_in_changes_between_members_as_percent_of_their_mean_size": null}, "rev-vdW-DF2 against r²SCAN+rVV10": {"on_each_member's_sign": {"agree": 3, "disagree": 0}, "on_each_pair's_order": {"agree": 0, "disagree": 0, "too_close_to_tell": 3}, "mean_difference": -0.14, "mean_absolute_difference_as_percent_of_the_mean_size": 7.3, "mean_absolute_difference_in_changes_between_members_as_percent_of_their_mean_size": null}, "ωB97M-V against r²SCAN+rVV10": {"on_each_member's_sign": {"agree": 3, "disagree": 0}, "on_each_pair's_order": {"agree": 0, "disagree": 0, "too_close_to_tell": 3}, "mean_difference": 0.397, "mean_absolute_difference_as_percent_of_the_mean_size": 20.6, "mean_absolute_difference_in_changes_between_members_as_percent_of_their_mean_size": null}, "CCSD(T) on a cluster against r²SCAN+rVV10": {"on_each_member's_sign": {"agree": 3, "disagree": 0}, "on_each_pair's_order": {"agree": 0, "disagree": 0, "too_close_to_tell": 3}, "mean_difference": 0.363, "mean_absolute_difference_as_percent_of_the_mean_size": 18.9, "mean_absolute_difference_in_changes_between_members_as_percent_of_their_mean_size": null}, "RPBE against r²SCAN+rVV10": {"on_each_member's_sign": {"agree": 3, "disagree": 0}, "on_each_pair's_order": {"agree": 0, "disagree": 0, "too_close_to_tell": 3}, "mean_difference": 0.32, "mean_absolute_difference_as_percent_of_the_mean_size": 16.6, "mean_absolute_difference_in_changes_between_members_as_percent_of_their_mean_size": null}}}, {"quantity": "the adsorption energy, in eV", "methods_and_checks": ["Plane-wave PAW DFT on slabs in the DFT code, with no zero-point terms. A learned potential proposed the structures, r²SCAN+rVV10 converged them, and any other method is a single point on those. This sort of step hasn't been checked against measurements. Where 17 of our saddles' energies from the gas were set against experiments, mostly for small molecules on silicon and metals, r²SCAN+rVV10 was off by 0.38 eV on average (70% of their mean size), and too low in 16. On the same structures the error was 0.30 eV (55%) in rev-vdW-DF2, 0.28 eV (51%) in RPBE. RPBE has no dispersion term, so can put a state that dispersion binds, as it does a large adsorbed molecule, far too high. The methods' agreement is therefore also counted without it. A value “on a cluster” is a hybrid's on the slab, corrected to the named method on a cluster that is cut from it, and so isn't independent of that hybrid's."], "members": [{"member": "at a surface Ge atom next to Ge", "r²SCAN+rVV10": -0.19, "CCSD(T) on a cluster": -0.27, "HSE06-D3(BJ)": -0.3, "rev-vdW-DF2": -0.2, "RPBE": 0.21, "ωB97M-V": -0.28}, {"member": "at a surface Ge atom next to Si", "r²SCAN+rVV10": -0.2, "CCSD(T) on a cluster": -0.28, "HSE06-D3(BJ)": -0.31, "rev-vdW-DF2": -0.2, "RPBE": 0.21, "ωB97M-V": -0.28}, {"member": "at a surface Si atom", "r²SCAN+rVV10": -0.2, "CCSD(T) on a cluster": -0.28, "HSE06-D3(BJ)": -0.31, "rev-vdW-DF2": -0.21, "RPBE": 0.21, "ωB97M-V": -0.29}], "agreement": {"margin": 0.03, "all methods but CCSD(T) on a cluster and RPBE": {"on_each_member's_sign": {"agree": 3, "disagree": 0}, "on_each_pair's_order": {"agree": 0, "disagree": 0, "too_close_to_tell": 3}}, "all methods": {"on_each_member's_sign": {"agree": 0, "disagree": 3}, "on_each_pair's_order": {"agree": 0, "disagree": 0, "too_close_to_tell": 3}}, "HSE06-D3(BJ) against r²SCAN+rVV10": {"on_each_member's_sign": {"agree": 3, "disagree": 0}, "on_each_pair's_order": {"agree": 0, "disagree": 0, "too_close_to_tell": 3}, "mean_difference": -0.11, "mean_absolute_difference_as_percent_of_the_mean_size": 55.9, "mean_absolute_difference_in_changes_between_members_as_percent_of_their_mean_size": null}, "rev-vdW-DF2 against r²SCAN+rVV10": {"on_each_member's_sign": {"agree": 3, "disagree": 0}, "on_each_pair's_order": {"agree": 0, "disagree": 0, "too_close_to_tell": 3}, "mean_difference": -0.00667, "mean_absolute_difference_as_percent_of_the_mean_size": 3.4, "mean_absolute_difference_in_changes_between_members_as_percent_of_their_mean_size": null}, "ωB97M-V against r²SCAN+rVV10": {"on_each_member's_sign": {"agree": 3, "disagree": 0}, "on_each_pair's_order": {"agree": 0, "disagree": 0, "too_close_to_tell": 3}, "mean_difference": -0.0867, "mean_absolute_difference_as_percent_of_the_mean_size": 44.1, "mean_absolute_difference_in_changes_between_members_as_percent_of_their_mean_size": null}, "CCSD(T) on a cluster against r²SCAN+rVV10": {"on_each_member's_sign": {"agree": 3, "disagree": 0}, "on_each_pair's_order": {"agree": 0, "disagree": 0, "too_close_to_tell": 3}, "mean_difference": -0.08, "mean_absolute_difference_as_percent_of_the_mean_size": 40.7, "mean_absolute_difference_in_changes_between_members_as_percent_of_their_mean_size": null}, "RPBE against r²SCAN+rVV10": {"on_each_member's_sign": {"agree": 0, "disagree": 3}, "on_each_pair's_order": {"agree": 0, "disagree": 0, "too_close_to_tell": 3}, "mean_difference": 0.407, "mean_absolute_difference_as_percent_of_the_mean_size": 206.8, "mean_absolute_difference_in_changes_between_members_as_percent_of_their_mean_size": null}}}, {"quantity": "the reaction energy, in eV", "methods_and_checks": ["Plane-wave PAW DFT on slabs in the DFT code, with no zero-point terms. A learned potential proposed the structures, r²SCAN+rVV10 converged them, and any other method is a single point on those. This sort of step hasn't been checked against measurements. Where 17 of our saddles' energies from the gas were set against experiments, mostly for small molecules on silicon and metals, r²SCAN+rVV10 was off by 0.38 eV on average (70% of their mean size), and too low in 16. On the same structures the error was 0.30 eV (55%) in rev-vdW-DF2, 0.28 eV (51%) in RPBE. RPBE has no dispersion term, so can put a state that dispersion binds, as it does a large adsorbed molecule, far too high. The methods' agreement is therefore also counted without it. A value “on a cluster” is a hybrid's on the slab, corrected to the named method on a cluster that is cut from it, and so isn't independent of that hybrid's."], "members": [{"member": "at a surface Ge atom next to Ge", "r²SCAN+rVV10": -0.31, "CCSD(T) on a cluster": -0.29, "HSE06-D3(BJ)": -0.38, "rev-vdW-DF2": -0.36, "RPBE": -0.11, "ωB97M-V": -0.25}, {"member": "at a surface Ge atom next to Si", "r²SCAN+rVV10": -0.3, "CCSD(T) on a cluster": -0.28, "HSE06-D3(BJ)": -0.38, "rev-vdW-DF2": -0.36, "RPBE": -0.11, "ωB97M-V": -0.24}, {"member": "at a surface Si atom", "r²SCAN+rVV10": -0.27, "CCSD(T) on a cluster": -0.24, "HSE06-D3(BJ)": -0.35, "rev-vdW-DF2": -0.31, "RPBE": -0.05, "ωB97M-V": -0.21}], "agreement": {"margin": 0.03, "all methods but CCSD(T) on a cluster and RPBE": {"on_each_member's_sign": {"agree": 3, "disagree": 0}, "on_each_pair's_order": {"agree": 0, "disagree": 0, "too_close_to_tell": 3}}, "all methods": {"on_each_member's_sign": {"agree": 3, "disagree": 0}, "on_each_pair's_order": {"agree": 0, "disagree": 0, "too_close_to_tell": 3}}, "HSE06-D3(BJ) against r²SCAN+rVV10": {"on_each_member's_sign": {"agree": 3, "disagree": 0}, "on_each_pair's_order": {"agree": 0, "disagree": 0, "too_close_to_tell": 3}, "mean_difference": -0.0767, "mean_absolute_difference_as_percent_of_the_mean_size": 26.1, "mean_absolute_difference_in_changes_between_members_as_percent_of_their_mean_size": null}, "rev-vdW-DF2 against r²SCAN+rVV10": {"on_each_member's_sign": {"agree": 3, "disagree": 0}, "on_each_pair's_order": {"agree": 1, "disagree": 0, "too_close_to_tell": 2}, "mean_difference": -0.05, "mean_absolute_difference_as_percent_of_the_mean_size": 17.0, "mean_absolute_difference_in_changes_between_members_as_percent_of_their_mean_size": null}, "ωB97M-V against r²SCAN+rVV10": {"on_each_member's_sign": {"agree": 3, "disagree": 0}, "on_each_pair's_order": {"agree": 1, "disagree": 0, "too_close_to_tell": 2}, "mean_difference": 0.06, "mean_absolute_difference_as_percent_of_the_mean_size": 20.5, "mean_absolute_difference_in_changes_between_members_as_percent_of_their_mean_size": null}, "CCSD(T) on a cluster against r²SCAN+rVV10": {"on_each_member's_sign": {"agree": 3, "disagree": 0}, "on_each_pair's_order": {"agree": 1, "disagree": 0, "too_close_to_tell": 2}, "mean_difference": 0.0233, "mean_absolute_difference_as_percent_of_the_mean_size": 8.0, "mean_absolute_difference_in_changes_between_members_as_percent_of_their_mean_size": null}, "RPBE against r²SCAN+rVV10": {"on_each_member's_sign": {"agree": 3, "disagree": 0}, "on_each_pair's_order": {"agree": 1, "disagree": 0, "too_close_to_tell": 2}, "mean_difference": 0.203, "mean_absolute_difference_as_percent_of_the_mean_size": 69.3, "mean_absolute_difference_in_changes_between_members_as_percent_of_their_mean_size": null}}}]}